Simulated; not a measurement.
{"material": "Hf on ZnSe(001)", "family": "semiconductors under one contact", "design": {"semiconductor": "ZnSe", "face": "(001)", "contact": "Hf"}, "name": "Hf on ZnSe(001)", "semiconductor": "ZnSe", "semiconductor_face": "(001)", "contact": "Hf", "contact_structure": "hcp", "contact_space_group": "P6_3/mmc", "spin": "none, so any magnetic order is left out", "terminating_element": null, "segregated_element": null, "method": "Periodic cells of alternating semiconductor and contact, each with two interfaces and its own orientation of the contact, which takes the strain. The learned potential PET-MAD chose each cell's endings and arrangement. Our DFT code then relaxed all but the semiconductor's middle in r²SCAN (PAW, 480 eV). A barrier joins r²SCAN's Fermi level to the bulk's HSE06 band edges through the electrostatic potential in that middle, with spin–orbit coupling in the valence edge. It and the interface energy are means of the cell's two interfaces. The interface energy is against the bulk semiconductor and the strained contact, whose strain energy is the learned potential's, at the chemical potentials given, which are in the middle of any range that is left free, and against the pure element for any added atoms. That with no reservoir has each cell at the potentials that favour it least, of those that the two crystals allow. A relaxation has settled once its forces are under 0.12 eV/Å and the next step promises under 0.03 eV, or once they are under 0.35 eV/Å and two steps have gained under 0.03 eV.", "check_against_measurements": {"summary": "The calculated electron barriers were compared with 84 published values, for cleanly laid metals and a few silicides on 16 semiconductors, and their difference between two semiconductors under one contact was 0.42 eV off (root mean square), or 0.38 eV without two partly finished cases. Diamond, SiC, GaN and ZnO were then set aside, as their barriers had been 0.6 to 1.2 eV off in separate checks of changing the contact, and on the other eleven it was 0.30 eV off, against 0.58 eV for predicting none, with barriers that were 0.16 eV too low on average, and nearly 0.4 eV on ZnS, ZnTe and CdTe. The difference between two contacts on one III–V crystal was worse than predicting none, and so was that between two nitrides or other such compounds on Si or Ge. On Ge, counting a later comparison, six of the seven contacts that were calculated under 0.35 eV measure 0.49 to 0.60. The ordered alloys, InAs, GaSb, AlSb, AlP, BP, BAs, BeTe, CdSe, the polar faces of CdS, compound contacts on any of these but Si and Ge, hole barriers, interface energies and the effect of changing the face are unchecked.", "properties": {"electron barrier": {"bar": "missed, with an error in a change of 0.42 eV, against a bar of 0.40 and 1.50 for predicting no change, once two partly finished cases are counted", "least_change_taken_as_resolved": "0.45 eV"}}, "failed": {"a barrier's change between two contacts on one III–V crystal": "an error in a change of 0.22 eV, against a bar of 0.40 and 0.17 for predicting no change", "a barrier's change between two nitrides or other such compounds on Si or Ge": "an error in a change of 0.36 eV, against a bar of 0.40 and 0.26 for predicting no change"}}, "notes": ["every interface is clean and at 0 K; the search lets the outer 3 to 4 Å of each crystal mix, which for a reactive metal can take up most or all of the contact, as that may be only 11 Å thick", "the search is short and can miss the lowest arrangement, and the barriers have no image lowering or band bending", "the k-mesh is shifted to leave out the zone's centre, so states at a band's very edge aren't sampled; a negative barrier means that the Fermi level lies in the band, and its size is rough", "VASP supplied the band edges' small steps from the k-mesh to the true extrema, and the spin–orbit shift"], "caution": "Some of these results are doubtful; see the notes after them.", "electron_barrier_eV": 1.02, "hole_barrier_eV": 1.27, "hse06_band_gap_eV": 2.29, "interface_energy_J_per_m2": -0.49, "interface_energy_with_no_reservoir_J_per_m2": 0.3, "values_are": "means over the cells", "cells_without_a_result": 0, "barrier_standard_error_eV": 0.2, "barrier_standard_error_is": "from the difference between a cell's two interfaces", "chemical_potentials_against_the_elements_eV": {"Zn": -0.85, "Se": -0.85, "Hf": 0.0}, "cells": [{"contact_face": "(0001)", "contact_strains_percent": [6.3, 2.3], "area_angstrom2": 48.2, "formula": "Hf35Se29Zn23", "electron_barrier_eV": 1.52, "hole_barrier_eV": 0.77, "interface_energy_J_per_m2": -0.67, "rough_electron_barriers_at_the_semiconductors_upper_and_lower_faces_from_the_field_in_its_middle_eV": [1.12, 1.91], "k_mesh": [6, 4, 1], "largest_force_eV_per_angstrom": 0.066, "relaxation_settled": true, "thickest_mixed_layer_angstrom": 0.0, "contact_atoms": 35, "contact_atoms_over_3.6_angstrom_from_the_semiconductors": 25, "structure_from_the_learned_potential": {"lattice_angstrom": [[4.007, 4.007, 0.0], [-8.015, 4.007, 0.0], [-1.483, 1.484, 41.724]], "species": ["Hf", "Hf", "Hf", "Hf", "Hf", "Hf", "Hf", "Hf", "Hf", "Hf", "Se", "Se", "Se", "Se", "Zn", "Zn", "Se", "Se", "Se", "Zn", "Zn", "Zn", "Se", "Se", "Se", "Zn", "Zn", "Zn", "Se", "Se", "Se", "Zn", "Zn", "Zn", "Se", "Se", "Se", "Zn", "Zn", "Zn", "Se", "Se", "Se", "Zn", "Zn", "Zn", "Se", "Se", "Se", "Zn", "Zn", "Zn", "Se", "Se", "Se", "Zn", "Zn", "Zn", "Se", "Se", "Se", "Se", "Hf", "Hf", "Hf", "Hf", "Hf", "Hf", "Hf", "Hf", "Hf", "Hf", "Hf", "Hf", "Hf", "Hf", "Hf", "Hf", "Hf", "Hf", "Hf", "Hf", "Hf", "Hf", "Hf", "Hf", "Hf"], "cartesian_positions_angstrom": [[-2.561, 5.913, -15.876], [-3.278, 2.696, -15.878], [-0.025, 3.39, -15.852], [3.091, 4.227, -15.804], [-5.73, 5.072, -15.786], [-0.715, 5.25, -13.573], [-1.474, 2.109, -13.458], [-3.83, 4.489, -13.432], [-7.094, 3.709, -13.356], [1.776, 2.883, -13.267], [-5.15, 3.039, -11.7], [1.041, 4.846, -11.676], [0.271, 1.599, -11.531], [-4.315, 6.225, -11.507], [-1.638, 1.837, -9.705], [-2.375, 6.169, -9.618], [-2.002, 3.991, -8.634], [2.089, 3.863, -8.472], [-6.089, 4.171, -8.461], [0.084, 4.05, -7.142], [-4.086, 3.958, -7.129], [-0.002, 0.008, -6.995], [-3.996, 5.958, -5.653], [-0.01, 2.063, -5.649], [-0.001, 6.005, -5.671], [-2.004, 2.004, -4.25], [-2.004, 6.011, -4.25], [2.004, 2.004, -4.25], [-2.004, 4.007, -2.834], [-6.011, 4.007, -2.834], [2.004, 4.007, -2.834], [0.0, 0.0, -1.417], [0.0, 4.007, -1.417], [-4.007, 4.007, -1.417], [0.0, 2.004, 0.0], [0.0, 6.011, 0.0], [-4.007, 6.011, 0.0], [-2.004, 6.011, 1.417], [2.004, 2.004, 1.417], [-2.004, 2.004, 1.417], [-6.011, 4.007, 2.834], [2.004, 4.007, 2.834], [-2.004, 4.007, 2.834], [0.0, 4.007, 4.25], [-4.007, 4.007, 4.25], [-8.014, 4.007, 4.25], [0.052, 5.991, 5.667], [-4.06, 6.03, 5.664], [0.018, 2.0, 5.708], [-2.002, 6.145, 6.959], [-1.966, 1.94, 7.118], [-6.006, 5.946, 7.169], [-2.071, 4.064, 8.315], [-6.174, 3.965, 8.51], [1.994, 3.989, 8.74], [-4.088, 3.997, 9.609], [-0.175, 4.202, 9.74], [2.522, 3.884, 11.189], [-4.3, 2.147, 11.437], [-3.644, 5.518, 11.539], [-1.089, 2.884, 11.637], [-6.82, 4.699, 11.69], [-2.144, 6.766, 13.334], [-2.989, 3.588, 13.343], [0.311, 4.349, 13.379], [-5.4, 6.015, 13.457], [-0.569, 1.145, 13.566], [-1.584, 4.922, 15.771], [-4.797, 4.121, 15.811], [-2.46, 1.78, 15.84], [-3.929, 7.288, 15.867], [0.838, 2.598, 15.881], [0.236, 4.393, 18.376], [-0.563, 1.16, 18.35], [-2.129, 6.768, 18.372], [-2.95, 3.594, 18.37], [-5.349, 5.961, 18.376], [-2.378, 1.736, 20.853], [0.818, 2.533, 20.849], [-4.788, 4.132, 20.867], [-1.586, 4.944, 20.865], [-3.983, 7.348, 20.858], [0.277, 4.366, 23.35], [-0.547, 1.192, 23.346], [-2.154, 6.762, 23.371], [-2.938, 3.555, 23.353], [-5.378, 5.987, 23.346]]}, "structure_relaxed_in_r2scan": {"lattice_angstrom": [[4.007, 4.007, 0.0], [-8.015, 4.007, 0.0], [-1.482, 1.487, 41.603]], "species": ["Hf", "Hf", "Hf", "Hf", "Hf", "Hf", "Hf", "Hf", "Hf", "Hf", "Se", "Se", "Se", "Se", "Zn", "Zn", "Se", "Se", "Se", "Zn", "Zn", "Zn", "Se", "Se", "Se", "Zn", "Zn", "Zn", "Se", "Se", "Se", "Zn", "Zn", "Zn", "Se", "Se", "Se", "Zn", "Zn", "Zn", "Se", "Se", "Se", "Zn", "Zn", "Zn", "Se", "Se", "Se", "Zn", "Zn", "Zn", "Se", "Se", "Se", "Zn", "Zn", "Zn", "Se", "Se", "Se", "Se", "Hf", "Hf", "Hf", "Hf", "Hf", "Hf", "Hf", "Hf", "Hf", "Hf", "Hf", "Hf", "Hf", "Hf", "Hf", "Hf", "Hf", "Hf", "Hf", "Hf", "Hf", "Hf", "Hf", "Hf", "Hf"], "cartesian_positions_angstrom": [[-2.56, 5.934, -15.86], [-3.269, 2.728, -15.871], [0.0, 3.401, -15.845], [3.097, 4.213, -15.816], [-5.745, 5.083, -15.805], [-0.684, 5.286, -13.591], [-1.459, 2.062, -13.484], [-3.894, 4.515, -13.455], [-7.089, 3.692, -13.358], [1.747, 2.884, -13.306], [-5.126, 3.04, -11.689], [1.046, 4.843, -11.681], [0.267, 1.591, -11.539], [-4.344, 6.24, -11.521], [-1.657, 1.817, -9.679], [-2.356, 6.164, -9.606], [-2.002, 3.983, -8.635], [2.091, 3.829, -8.465], [-6.095, 4.187, -8.468], [0.094, 4.043, -7.128], [-4.1, 3.961, -7.124], [-0.001, 0.003, -6.992], [-3.996, 5.958, -5.652], [-0.01, 2.054, -5.648], [-0.001, 6.006, -5.673], [-2.004, 2.004, -4.25], [-2.004, 6.011, -4.25], [2.004, 2.004, -4.25], [-2.004, 4.007, -2.834], [-6.011, 4.007, -2.834], [2.004, 4.007, -2.834], [0.0, 0.0, -1.417], [0.0, 4.007, -1.417], [-4.007, 4.007, -1.417], [0.0, 2.004, 0.0], [0.0, 6.011, 0.0], [-4.007, 6.011, 0.0], [-2.004, 6.011, 1.417], [2.004, 2.004, 1.417], [-2.004, 2.004, 1.417], [-6.011, 4.007, 2.834], [2.004, 4.007, 2.834], [-2.004, 4.007, 2.834], [0.0, 4.007, 4.25], [-4.007, 4.007, 4.25], [-8.014, 4.007, 4.25], [0.057, 5.992, 5.67], [-4.054, 6.03, 5.664], [0.023, 2.0, 5.709], [-1.996, 6.149, 6.964], [-1.961, 1.938, 7.125], [-6.002, 5.947, 7.176], [-2.067, 4.064, 8.337], [-6.168, 3.965, 8.513], [1.999, 3.991, 8.758], [-4.089, 4.002, 9.628], [-0.168, 4.181, 9.774], [2.596, 3.879, 11.186], [-4.317, 2.16, 11.461], [-3.658, 5.537, 11.554], [-1.095, 2.881, 11.669], [-6.827, 4.703, 11.697], [-2.152, 6.769, 13.37], [-2.996, 3.601, 13.365], [0.304, 4.35, 13.413], [-5.415, 6.017, 13.496], [-0.577, 1.14, 13.609], [-1.584, 4.917, 15.802], [-4.8, 4.122, 15.834], [-2.476, 1.798, 15.857], [-3.912, 7.282, 15.888], [0.848, 2.623, 15.904], [0.22, 4.403, 18.381], [-0.58, 1.152, 18.327], [-2.13, 6.76, 18.366], [-2.958, 3.591, 18.37], [-5.346, 5.944, 18.373], [-2.37, 1.732, 20.804], [0.804, 2.523, 20.791], [-4.791, 4.122, 20.834], [-1.608, 4.958, 20.833], [-3.988, 7.359, 20.807], [0.269, 4.358, 23.255], [-0.552, 1.18, 23.266], [-2.168, 6.769, 23.295], [-2.941, 3.548, 23.272], [-5.38, 5.995, 23.257]]}}, {"contact_face": "(0001)", "contact_strains_percent": [2.3, -1.6], "area_angstrom2": 80.3, "formula": "Hf54Se48Zn40", "electron_barrier_eV": 0.83, "hole_barrier_eV": 1.46, "interface_energy_J_per_m2": -0.3, "rough_electron_barriers_at_the_semiconductors_upper_and_lower_faces_from_the_field_in_its_middle_eV": [0.37, 1.29], "k_mesh": [6, 2, 1], "largest_force_eV_per_angstrom": 0.086, "relaxation_settled": true, "thickest_mixed_layer_angstrom": 0.0, "contact_atoms": 54, "contact_atoms_over_3.6_angstrom_from_the_semiconductors": 36, "structure_from_the_learned_potential": {"lattice_angstrom": [[4.007, 4.007, 0.0], [-12.022, 8.015, 0.0], [-2.32, -0.726, 39.53]], "species": ["Hf", "Hf", "Hf", "Hf", "Hf", "Hf", "Hf", "Hf", "Hf", "Hf", "Hf", "Hf", "Hf", "Hf", "Hf", "Hf", "Hf", "Hf", "Se", "Se", "Se", "Se", "Se", "Se", "Se", "Zn", "Zn", "Zn", "Zn", "Zn", "Se", "Se", "Se", "Se", "Se", "Zn", "Zn", "Zn", "Zn", "Zn", "Se", "Se", "Se", "Se", "Se", "Zn", "Zn", "Zn", "Zn", "Zn", "Se", "Se", "Se", "Se", "Se", "Zn", "Zn", "Zn", "Zn", "Zn", "Se", "Se", "Se", "Se", "Se", "Zn", "Zn", "Zn", "Zn", "Zn", "Se", "Se", "Se", "Se", "Se", "Zn", "Zn", "Zn", "Zn", "Zn", "Se", "Se", "Se", "Se", "Se", "Zn", "Zn", "Zn", "Zn", "Zn", "Se", "Se", "Se", "Se", "Se", "Zn", "Zn", "Zn", "Zn", "Zn", "Se", "Se", "Se", "Se", "Se", "Se", "Hf", "Hf", "Hf", "Hf", "Hf", "Hf", "Hf", "Hf", "Hf", "Hf", "Hf", "Hf", "Hf", "Hf", "Hf", "Hf", "Hf", "Hf", "Hf", "Hf", "Hf", "Hf", "Hf", "Hf", "Hf", "Hf", "Hf", "Hf", "Hf", "Hf", "Hf", "Hf", "Hf", "Hf", "Hf", "Hf"], "cartesian_positions_angstrom": [[-0.722, 3.603, -15.939], [-3.876, 2.656, -15.93], [-3.032, 5.76, -15.906], [2.422, 4.51, -15.921], [-7.298, 10.386, -15.918], [-5.145, 8.054, -15.892], [-8.182, 7.185, -15.896], [-10.489, 9.475, -15.903], [-6.059, 4.887, -15.867], [-8.615, 9.066, -13.552], [-5.454, 9.884, -13.501], [-1.302, 5.378, -13.466], [-2.022, 2.372, -13.484], [-11.807, 8.228, -13.458], [-3.301, 7.576, -13.404], [1.076, 3.35, -13.431], [-6.325, 6.696, -13.377], [-4.253, 4.293, -13.334], [-9.962, 7.749, -11.764], [-6.855, 8.578, -11.679], [-9.107, 10.864, -11.675], [0.436, 5.428, -11.535], [-0.238, 2.07, -11.498], [-7.668, 5.386, -11.44], [-4.338, 6.063, -11.417], [-1.839, 7.131, -11.011], [-2.192, 3.742, -10.99], [-5.73, 10.022, -9.888], [1.812, 2.11, -9.529], [-5.987, 6.112, -9.562], [-2.019, 4.281, -8.659], [-1.951, 7.93, -8.627], [1.956, 4.214, -8.506], [-10.049, 7.996, -8.379], [-5.984, 8.122, -8.326], [-3.897, 3.913, -7.221], [-0.048, 4.028, -7.184], [-3.905, 7.924, -7.045], [3.848, 4.024, -7.037], [-8.056, 8.041, -6.96], [-0.012, 2.045, -5.678], [-7.992, 5.97, -5.677], [-8.018, 10.044, -5.626], [-0.012, 6.014, -5.686], [-4.003, 5.925, -5.694], [-6.011, 10.018, -4.25], [-2.004, 6.011, -4.25], [-6.011, 6.011, -4.25], [2.004, 2.004, -4.25], [-2.004, 2.004, -4.25], [-10.018, 8.014, -2.834], [-2.004, 8.014, -2.834], [-6.011, 8.014, -2.834], [2.004, 4.007, -2.834], [-2.004, 4.007, -2.834], [-4.007, 8.014, -1.417], [0.0, 4.007, -1.417], [-4.007, 4.007, -1.417], [-8.014, 8.014, -1.417], [0.0, 0.0, -1.417], [-8.014, 6.011, 0.0], [0.0, 6.011, 0.0], [-4.007, 6.011, 0.0], [-8.014, 10.018, 0.0], [0.0, 2.004, 0.0], [-2.004, 6.011, 1.417], [2.004, 2.004, 1.417], [-2.004, 2.004, 1.417], [-6.011, 6.011, 1.417], [-6.011, 10.018, 1.417], [-2.004, 8.014, 2.834], [2.004, 4.007, 2.834], [-2.004, 4.007, 2.834], [-6.011, 8.014, 2.834], [-10.018, 8.014, 2.834], [0.0, 4.007, 4.25], [-8.014, 8.014, 4.25], [0.0, 0.0, 4.25], [-4.007, 4.007, 4.25], [-4.007, 8.014, 4.25], [-0.016, 6.012, 5.638], [-7.999, 10.02, 5.752], [0.045, 1.99, 5.712], [-4.008, 6.005, 5.638], [-8.047, 6.025, 5.696], [-2.019, 2.041, 6.98], [-2.019, 6.038, 7.011], [-6.002, 6.089, 7.037], [-9.98, 9.952, 7.17], [-5.984, 9.929, 7.2], [1.871, 4.073, 8.437], [-2.076, 4.029, 8.441], [-2.001, 8.014, 8.425], [-6.088, 7.942, 8.554], [-10.029, 8.012, 8.804], [-0.174, 0.298, 9.772], [-0.106, 4.162, 9.81], [-4.068, 4.063, 9.824], [-4.042, 7.934, 9.775], [-9.34, 7.818, 11.234], [-0.221, 6.073, 11.37], [-0.469, 2.302, 11.447], [-3.754, 5.94, 11.466], [-7.1, 5.418, 11.597], [-6.393, 8.707, 11.71], [-8.832, 10.952, 11.726], [-2.728, 3.001, 13.368], [0.261, 3.991, 13.4], [-4.458, 8.093, 13.438], [-1.982, 5.994, 13.481], [-5.271, 5.021, 13.486], [-7.606, 7.26, 13.513], [-6.7, 10.506, 13.549], [-9.824, 9.483, 13.609], [-0.798, 0.753, 13.657], [-0.152, 5.699, 15.896], [-8.82, 5.967, 15.942], [-5.692, 6.886, 15.931], [-3.416, 4.736, 15.919], [-2.577, 7.816, 15.93], [-1.103, 2.633, 15.956], [-7.909, 9.116, 15.986], [1.937, 3.354, 16.015], [-10.992, 8.234, 16.078], [0.12, 3.809, 18.528], [-0.784, 0.694, 18.556], [-2.114, 6.004, 18.497], [-3.002, 2.912, 18.509], [-4.369, 8.2, 18.536], [-5.249, 5.099, 18.521], [-6.581, 10.435, 18.574], [-7.489, 7.308, 18.548], [-9.683, 9.579, 18.58], [-1.19, 2.506, 21.039], [1.934, 3.402, 21.05], [-3.436, 4.71, 21.024], [-0.312, 5.61, 21.024], [-5.651, 6.917, 21.054], [-2.542, 7.804, 21.044], [-7.858, 9.152, 21.057], [-8.749, 6.022, 21.062], [-10.979, 8.279, 21.076]]}, "structure_relaxed_in_r2scan": {"lattice_angstrom": [[4.007, 4.007, 0.0], [-12.022, 8.015, 0.0], [-2.317, -0.726, 39.543]], "species": ["Hf", "Hf", "Hf", "Hf", "Hf", "Hf", "Hf", "Hf", "Hf", "Hf", "Hf", "Hf", "Hf", "Hf", "Hf", "Hf", "Hf", "Hf", "Se", "Se", "Se", "Se", "Se", "Se", "Se", "Zn", "Zn", "Zn", "Zn", "Zn", "Se", "Se", "Se", "Se", "Se", "Zn", "Zn", "Zn", "Zn", "Zn", "Se", "Se", "Se", "Se", "Se", "Zn", "Zn", "Zn", "Zn", "Zn", "Se", "Se", "Se", "Se", "Se", "Zn", "Zn", "Zn", "Zn", "Zn", "Se", "Se", "Se", "Se", "Se", "Zn", "Zn", "Zn", "Zn", "Zn", "Se", "Se", "Se", "Se", "Se", "Zn", "Zn", "Zn", "Zn", "Zn", "Se", "Se", "Se", "Se", "Se", "Zn", "Zn", "Zn", "Zn", "Zn", "Se", "Se", "Se", "Se", "Se", "Zn", "Zn", "Zn", "Zn", "Zn", "Se", "Se", "Se", "Se", "Se", "Se", "Hf", "Hf", "Hf", "Hf", "Hf", "Hf", "Hf", "Hf", "Hf", "Hf", "Hf", "Hf", "Hf", "Hf", "Hf", "Hf", "Hf", "Hf", "Hf", "Hf", "Hf", "Hf", "Hf", "Hf", "Hf", "Hf", "Hf", "Hf", "Hf", "Hf", "Hf", "Hf", "Hf", "Hf", "Hf", "Hf"], "cartesian_positions_angstrom": [[-0.703, 3.618, -15.967], [-3.93, 2.669, -15.899], [-3.048, 5.707, -15.863], [2.428, 4.491, -15.95], [-7.319, 10.388, -15.939], [-5.166, 8.028, -15.879], [-8.198, 7.184, -15.908], [-10.514, 9.45, -15.941], [-6.058, 4.897, -15.85], [-8.648, 9.076, -13.561], [-5.501, 9.886, -13.498], [-1.288, 5.367, -13.467], [-2.041, 2.385, -13.526], [-11.822, 8.224, -13.493], [-3.323, 7.556, -13.423], [1.074, 3.333, -13.488], [-6.372, 6.698, -13.396], [-4.28, 4.287, -13.32], [-10.003, 7.776, -11.752], [-6.895, 8.554, -11.671], [-9.151, 10.907, -11.676], [0.394, 5.509, -11.492], [-0.272, 2.119, -11.539], [-7.673, 5.349, -11.438], [-4.31, 6.025, -11.381], [-1.847, 7.149, -11.002], [-2.192, 3.791, -11.016], [-5.753, 10.025, -9.932], [1.889, 2.096, -9.508], [-5.987, 6.104, -9.566], [-2.007, 4.246, -8.652], [-1.951, 7.923, -8.605], [1.974, 4.208, -8.482], [-10.036, 7.974, -8.374], [-5.979, 8.127, -8.334], [-3.89, 3.911, -7.221], [-0.047, 4.024, -7.192], [-3.9, 7.918, -7.046], [3.857, 4.026, -7.02], [-8.042, 8.029, -6.959], [-0.009, 2.046, -5.659], [-7.992, 5.965, -5.661], [-8.015, 10.036, -5.614], [-0.01, 6.007, -5.674], [-4.001, 5.924, -5.678], [-6.011, 10.018, -4.25], [-2.004, 6.011, -4.25], [-6.011, 6.011, -4.25], [2.004, 2.004, -4.25], [-2.004, 2.004, -4.25], [-10.018, 8.014, -2.834], [-2.004, 8.014, -2.834], [-6.011, 8.014, -2.834], [2.004, 4.007, -2.834], [-2.004, 4.007, -2.834], [-4.007, 8.014, -1.417], [0.0, 4.007, -1.417], [-4.007, 4.007, -1.417], [-8.014, 8.014, -1.417], [0.0, 0.0, -1.417], [-8.014, 6.011, 0.0], [0.0, 6.011, 0.0], [-4.007, 6.011, 0.0], [-8.014, 10.018, 0.0], [0.0, 2.004, 0.0], [-2.004, 6.011, 1.417], [2.004, 2.004, 1.417], [-2.004, 2.004, 1.417], [-6.011, 6.011, 1.417], [-6.011, 10.018, 1.417], [-2.004, 8.014, 2.834], [2.004, 4.007, 2.834], [-2.004, 4.007, 2.834], [-6.011, 8.014, 2.834], [-10.018, 8.014, 2.834], [0.0, 4.007, 4.25], [-8.014, 8.014, 4.25], [0.0, 0.0, 4.25], [-4.007, 4.007, 4.25], [-4.007, 8.014, 4.25], [-0.01, 6.013, 5.63], [-7.995, 10.019, 5.746], [0.054, 1.987, 5.702], [-4.01, 6.006, 5.629], [-8.049, 6.026, 5.687], [-2.008, 2.035, 6.978], [-2.017, 6.048, 7.009], [-6.006, 6.092, 7.033], [-9.973, 9.934, 7.182], [-5.984, 9.932, 7.212], [1.882, 4.066, 8.428], [-2.056, 4.034, 8.417], [-2.011, 8.021, 8.425], [-6.074, 7.938, 8.546], [-10.026, 7.998, 8.818], [-0.171, 0.279, 9.809], [-0.087, 4.165, 9.822], [-4.049, 4.05, 9.8], [-4.05, 7.898, 9.806], [-9.233, 7.749, 11.219], [-0.232, 6.093, 11.361], [-0.561, 2.325, 11.419], [-3.713, 5.907, 11.456], [-7.142, 5.487, 11.545], [-6.441, 8.762, 11.689], [-8.965, 11.036, 11.778], [-2.669, 3.026, 13.329], [0.352, 4.006, 13.357], [-4.453, 8.12, 13.444], [-1.938, 6.009, 13.502], [-5.306, 5.048, 13.45], [-7.618, 7.281, 13.542], [-6.724, 10.501, 13.591], [-9.798, 9.443, 13.641], [-0.738, 0.825, 13.709], [-0.013, 5.705, 15.829], [-8.832, 5.941, 15.937], [-5.672, 6.878, 15.92], [-3.469, 4.696, 15.878], [-2.568, 7.837, 15.916], [-1.091, 2.771, 15.907], [-7.911, 9.116, 15.999], [1.921, 3.31, 15.992], [-10.979, 8.229, 16.086], [0.122, 3.806, 18.537], [-0.788, 0.718, 18.502], [-2.098, 5.998, 18.455], [-3.006, 2.908, 18.507], [-4.364, 8.185, 18.551], [-5.262, 5.102, 18.537], [-6.582, 10.434, 18.589], [-7.472, 7.317, 18.544], [-9.67, 9.568, 18.602], [-1.207, 2.46, 21.001], [1.937, 3.397, 21.013], [-3.43, 4.711, 20.984], [-0.356, 5.588, 21.002], [-5.684, 6.889, 21.064], [-2.556, 7.763, 21.033], [-7.867, 9.11, 21.053], [-8.754, 6.018, 21.038], [-11.022, 8.259, 21.045]]}}, {"contact_face": "(10-10)", "contact_strains_percent": [6.3, -6.4], "area_angstrom2": 64.2, "formula": "Hf32Se39Zn31", "electron_barrier_eV": 0.8, "hole_barrier_eV": 1.49, "interface_energy_J_per_m2": -0.49, "rough_electron_barriers_at_the_semiconductors_upper_and_lower_faces_from_the_field_in_its_middle_eV": [0.41, 1.2], "depth_of_the_deepest_atom_whose_bonding_differs_from_the_bulks_angstrom": 4.4, "k_mesh": [6, 2, 1], "largest_force_eV_per_angstrom": 0.111, "relaxation_settled": true, "thickest_mixed_layer_angstrom": 3.0, "contact_atoms": 32, "contact_atoms_over_3.6_angstrom_from_the_semiconductors": 11, "structure_from_the_learned_potential": {"lattice_angstrom": [[4.007, 4.007, 0.0], [-8.015, 8.015, 0.0], [0.521, 1.176, 36.192]], "species": ["Hf", "Hf", "Hf", "Hf", "Se", "Hf", "Hf", "Hf", "Hf", "Se", "Se", "Hf", "Se", "Zn", "Se", "Hf", "Se", "Zn", "Zn", "Zn", "Se", "Se", "Se", "Se", "Zn", "Zn", "Zn", "Zn", "Se", "Se", "Se", "Se", "Zn", "Zn", "Zn", "Zn", "Se", "Se", "Se", "Se", "Zn", "Zn", "Zn", "Zn", "Se", "Se", "Se", "Se", "Zn", "Zn", "Zn", "Zn", "Se", "Se", "Se", "Se", "Zn", "Zn", "Zn", "Zn", "Se", "Se", "Se", "Se", "Zn", "Zn", "Zn", "Zn", "Se", "Se", "Se", "Se", "Zn", "Zn", "Zn", "Se", "Se", "Se", "Hf", "Hf", "Se", "Se", "Hf", "Hf", "Hf", "Hf", "Hf", "Hf", "Hf", "Hf", "Hf", "Hf", "Hf", "Hf", "Hf", "Hf", "Hf", "Hf", "Hf", "Hf", "Hf", "Hf"], "cartesian_positions_angstrom": [[-1.931, 7.227, -16.09], [-4.824, 8.16, -15.727], [0.236, 1.332, -15.511], [1.146, 6.26, -15.536], [-0.38, 8.0, -14.153], [-2.214, 9.885, -13.899], [2.842, 2.799, -14.163], [-0.138, 3.749, -13.48], [-2.574, 5.809, -13.493], [2.32, 5.323, -13.314], [-4.308, 8.042, -13.087], [1.148, 0.756, -12.553], [-0.596, 5.843, -11.575], [-4.093, 10.304, -11.68], [0.146, 2.517, -10.979], [-2.369, 3.28, -11.176], [-3.996, 5.387, -11.162], [-2.456, 10.097, -9.924], [-2.196, 6.04, -9.612], [-5.556, 10.145, -9.714], [-2.028, 3.876, -8.534], [2.083, 4.222, -8.587], [-5.992, 8.038, -8.478], [-2.063, 8.092, -8.456], [0.156, 3.956, -7.168], [-4.029, 3.974, -7.071], [3.962, 4.068, -7.094], [-4.044, 8.011, -7.003], [0.01, 2.033, -5.655], [-0.012, 5.968, -5.701], [-4.005, 5.979, -5.663], [-4.007, 10.05, -5.667], [-6.011, 6.011, -4.25], [2.004, 2.004, -4.25], [-2.004, 2.004, -4.25], [-2.004, 6.011, -4.25], [-6.011, 8.014, -2.834], [2.004, 4.007, -2.834], [-2.004, 4.007, -2.834], [-2.004, 8.014, -2.834], [0.0, 8.014, -1.417], [-4.007, 8.014, -1.417], [4.007, 4.007, -1.417], [0.0, 4.007, -1.417], [-4.007, 6.011, 0.0], [-4.007, 10.018, 0.0], [0.0, 2.004, 0.0], [0.0, 6.011, 0.0], [-2.004, 2.004, 1.417], [-2.004, 6.011, 1.417], [-2.004, 10.018, 1.417], [2.004, 2.004, 1.417], [-2.004, 4.007, 2.834], [-2.004, 8.014, 2.834], [-6.011, 8.014, 2.834], [2.004, 4.007, 2.834], [4.007, 4.007, 4.25], [0.0, 4.007, 4.25], [0.0, 8.014, 4.25], [-4.007, 8.014, 4.25], [-0.101, 2.038, 5.672], [0.011, 6.03, 5.759], [-4.005, 5.993, 5.676], [-3.957, 9.994, 5.654], [-6.045, 9.924, 6.899], [-2.019, 2.081, 7.231], [-1.96, 9.891, 7.153], [-2.05, 6.453, 6.977], [2.209, 3.909, 8.318], [-6.025, 7.997, 8.378], [-1.844, 8.018, 8.71], [-2.068, 3.588, 9.294], [0.211, 3.812, 9.437], [-3.986, 8.61, 9.682], [-3.842, 11.092, 9.784], [-4.824, 7.137, 11.604], [0.908, 4.335, 11.866], [0.306, 0.968, 11.812], [-5.109, 9.85, 12.051], [-1.553, 3.069, 12.012], [0.176, 7.99, 12.841], [-2.843, 9.085, 13.053], [-3.367, 6.536, 13.862], [-6.361, 7.543, 13.891], [-0.339, 5.575, 13.959], [2.672, 4.52, 13.96], [0.65, 2.551, 14.269], [-2.13, 3.41, 15.034], [-4.559, 9.701, 15.078], [-1.282, 8.503, 15.077], [1.113, 4.789, 16.535], [-7.847, 8.353, 16.544], [-1.9, 5.997, 16.693], [-4.911, 7.054, 16.619], [-3.774, 3.873, 17.735], [-0.868, 3.067, 17.884], [-2.903, 9.01, 17.62], [-5.796, 10.086, 17.821], [-0.386, 5.52, 19.67], [2.56, 4.617, 19.274], [-3.507, 6.521, 19.505], [-6.547, 7.567, 19.464]]}, "structure_relaxed_in_r2scan": {"lattice_angstrom": [[4.007, 4.007, 0.0], [-8.015, 8.015, 0.0], [0.624, 1.102, 36.137]], "species": ["Hf", "Hf", "Hf", "Hf", "Se", "Hf", "Hf", "Hf", "Hf", "Se", "Se", "Hf", "Se", "Zn", "Se", "Hf", "Se", "Zn", "Zn", "Zn", "Se", "Se", "Se", "Se", "Zn", "Zn", "Zn", "Zn", "Se", "Se", "Se", "Se", "Zn", "Zn", "Zn", "Zn", "Se", "Se", "Se", "Se", "Zn", "Zn", "Zn", "Zn", "Se", "Se", "Se", "Se", "Zn", "Zn", "Zn", "Zn", "Se", "Se", "Se", "Se", "Zn", "Zn", "Zn", "Zn", "Se", "Se", "Se", "Se", "Zn", "Zn", "Zn", "Zn", "Se", "Se", "Se", "Se", "Zn", "Zn", "Zn", "Se", "Se", "Se", "Hf", "Hf", "Se", "Se", "Hf", "Hf", "Hf", "Hf", "Hf", "Hf", "Hf", "Hf", "Hf", "Hf", "Hf", "Hf", "Hf", "Hf", "Hf", "Hf", "Hf", "Hf", "Hf", "Hf"], "cartesian_positions_angstrom": [[-2.097, 7.338, -16.089], [-4.947, 8.165, -15.695], [0.177, 1.238, -15.452], [1.039, 6.291, -15.322], [-0.545, 8.062, -14.125], [-2.378, 9.939, -13.96], [2.711, 2.777, -14.168], [-0.155, 3.698, -13.349], [-2.461, 5.638, -13.602], [2.381, 5.282, -13.233], [-4.338, 8.051, -13.089], [1.126, 0.715, -12.479], [-0.554, 5.796, -11.542], [-4.131, 10.243, -11.674], [0.128, 2.478, -10.864], [-2.384, 3.228, -11.114], [-3.899, 5.378, -11.18], [-2.261, 10.132, -10.11], [-2.159, 6.049, -9.579], [-5.611, 10.142, -9.734], [-2.009, 3.898, -8.468], [2.096, 4.208, -8.548], [-5.971, 8.017, -8.503], [-2.047, 8.145, -8.493], [0.162, 3.955, -7.146], [-4.036, 3.988, -7.071], [4.001, 4.052, -7.099], [-4.027, 8.021, -7.033], [0.017, 2.02, -5.643], [-0.012, 5.979, -5.683], [-4.004, 5.998, -5.656], [-4.004, 10.044, -5.654], [-6.011, 6.011, -4.25], [2.004, 2.004, -4.25], [-2.004, 2.004, -4.25], [-2.004, 6.011, -4.25], [-6.011, 8.014, -2.834], [2.004, 4.007, -2.834], [-2.004, 4.007, -2.834], [-2.004, 8.014, -2.834], [0.0, 8.014, -1.417], [-4.007, 8.014, -1.417], [4.007, 4.007, -1.417], [0.0, 4.007, -1.417], [-4.007, 6.011, 0.0], [-4.007, 10.018, 0.0], [0.0, 2.004, 0.0], [0.0, 6.011, 0.0], [-2.004, 2.004, 1.417], [-2.004, 6.011, 1.417], [-2.004, 10.018, 1.417], [2.004, 2.004, 1.417], [-2.004, 4.007, 2.834], [-2.004, 8.014, 2.834], [-6.011, 8.014, 2.834], [2.004, 4.007, 2.834], [4.007, 4.007, 4.25], [0.0, 4.007, 4.25], [0.0, 8.014, 4.25], [-4.007, 8.014, 4.25], [-0.09, 2.032, 5.659], [0.025, 6.021, 5.751], [-3.99, 5.989, 5.669], [-3.94, 9.992, 5.639], [-6.034, 9.935, 6.891], [-1.997, 2.066, 7.248], [-1.941, 9.889, 7.151], [-2.034, 6.424, 6.984], [2.24, 3.886, 8.334], [-6.003, 7.996, 8.356], [-1.833, 8.012, 8.696], [-2.075, 3.635, 9.214], [0.208, 3.864, 9.409], [-3.97, 8.566, 9.675], [-3.778, 11.06, 9.774], [-4.802, 7.148, 11.596], [0.738, 4.573, 11.801], [0.267, 1.081, 11.707], [-5.042, 9.86, 12.07], [-1.674, 3.015, 11.937], [0.267, 8.136, 12.931], [-2.828, 9.135, 13.151], [-3.432, 6.664, 13.924], [-6.419, 7.633, 13.804], [-0.379, 5.621, 13.994], [2.64, 4.566, 13.899], [0.588, 2.617, 14.119], [-2.126, 3.384, 15.103], [-4.642, 9.78, 15.077], [-1.266, 8.531, 15.158], [1.109, 4.708, 16.448], [-7.874, 8.532, 16.467], [-2.005, 6.009, 16.68], [-4.98, 7.092, 16.641], [-3.769, 3.727, 17.769], [-0.866, 3.158, 17.976], [-2.948, 8.942, 17.627], [-5.791, 10.113, 17.891], [-0.441, 5.521, 19.868], [2.495, 4.669, 19.249], [-3.462, 6.427, 19.436], [-6.571, 7.485, 19.341]]}}, {"contact_face": "(10-10)", "contact_strains_percent": [5.1, -5.3], "area_angstrom2": 80.3, "formula": "Hf48Se49Zn40", "electron_barrier_eV": 0.94, "hole_barrier_eV": 1.35, "interface_energy_J_per_m2": -0.49, "rough_electron_barriers_at_the_semiconductors_upper_and_lower_faces_from_the_field_in_its_middle_eV": [0.61, 1.26], "k_mesh": [6, 2, 1], "largest_force_eV_per_angstrom": 0.043, "relaxation_settled": true, "thickest_mixed_layer_angstrom": 3.2, "contact_atoms": 48, "contact_atoms_over_3.6_angstrom_from_the_semiconductors": 24, "structure_from_the_learned_potential": {"lattice_angstrom": [[4.007, 4.007, 0.0], [-12.022, 8.015, 0.0], [-5.555, 1.532, 38.749]], "species": ["Hf", "Hf", "Hf", "Hf", "Hf", "Zn", "Zn", "Hf", "Hf", "Hf", "Hf", "Hf", "Hf", "Hf", "Se", "Se", "Se", "Hf", "Se", "Se", "Se", "Se", "Zn", "Zn", "Zn", "Se", "Se", "Se", "Se", "Se", "Zn", "Zn", "Zn", "Zn", "Zn", "Se", "Se", "Se", "Se", "Se", "Zn", "Zn", "Zn", "Zn", "Zn", "Se", "Se", "Se", "Se", "Se", "Zn", "Zn", "Zn", "Zn", "Zn", "Se", "Se", "Se", "Se", "Se", "Zn", "Zn", "Zn", "Zn", "Zn", "Se", "Se", "Se", "Se", "Se", "Zn", "Zn", "Zn", "Zn", "Zn", "Se", "Se", "Se", "Se", "Se", "Zn", "Zn", "Zn", "Zn", "Zn", "Se", "Se", "Se", "Se", "Se", "Zn", "Zn", "Zn", "Zn", "Zn", "Se", "Se", "Se", "Se", "Se", "Se", "Se", "Hf", "Hf", "Hf", "Hf", "Hf", "Hf", "Hf", "Hf", "Hf", "Hf", "Hf", "Hf", "Hf", "Hf", "Hf", "Hf", "Hf", "Hf", "Hf", "Hf", "Hf", "Hf", "Hf", "Hf", "Hf", "Hf", "Hf", "Hf", "Hf", "Hf", "Hf", "Hf", "Hf", "Hf", "Hf"], "cartesian_positions_angstrom": [[-5.672, 10.315, -15.863], [-3.29, 3.856, -15.958], [-0.218, 3.423, -15.712], [-8.71, 10.466, -15.809], [-2.374, 8.559, -15.762], [-9.182, 8.452, -14.061], [-5.076, 8.142, -14.57], [0.212, 0.647, -13.891], [-0.799, 6.025, -13.927], [-4.075, 5.691, -13.77], [-7.482, 6.501, -13.533], [-6.769, 9.749, -13.07], [1.556, 3.485, -13.256], [-1.81, 2.912, -13.287], [-2.176, 8.173, -13.057], [-5.467, 7.409, -12.206], [-2.54, 5.014, -11.839], [-9.766, 8.68, -11.329], [-4.731, 10.317, -11.233], [-8.412, 10.968, -11.397], [0.082, 2.137, -11.46], [0.643, 5.543, -11.693], [-2.034, 5.951, -9.632], [-1.897, 1.946, -9.665], [-5.832, 10.006, -9.014], [-6.024, 4.08, -8.698], [-10.011, 8.282, -8.55], [1.994, 3.887, -8.525], [-6.041, 7.79, -8.538], [-1.985, 3.938, -8.359], [-3.973, 7.946, -7.17], [-4.161, 3.982, -7.117], [-0.093, 0.075, -7.094], [-7.92, 8.039, -7.038], [0.109, 4.041, -7.023], [0.01, 2.02, -5.64], [-8.027, 5.977, -5.701], [-8.002, 10.062, -5.681], [-0.01, 6.033, -5.645], [-4.01, 5.984, -5.684], [-6.011, 10.018, -4.25], [-2.004, 6.011, -4.25], [-6.011, 6.011, -4.25], [2.004, 2.004, -4.25], [-2.004, 2.004, -4.25], [-10.018, 8.014, -2.834], [-2.004, 8.014, -2.834], [-6.011, 8.014, -2.834], [2.004, 4.007, -2.834], [-2.004, 4.007, -2.834], [-4.007, 8.014, -1.417], [0.0, 4.007, -1.417], [-4.007, 4.007, -1.417], [-8.014, 8.014, -1.417], [0.0, 0.0, -1.417], [-8.014, 6.011, 0.0], [0.0, 6.011, 0.0], [-4.007, 6.011, 0.0], [-8.014, 10.018, 0.0], [0.0, 2.004, 0.0], [-2.004, 6.011, 1.417], [2.004, 2.004, 1.417], [-2.004, 2.004, 1.417], [-6.011, 6.011, 1.417], [-6.011, 10.018, 1.417], [-2.004, 8.014, 2.834], [2.004, 4.007, 2.834], [-2.004, 4.007, 2.834], [-6.011, 8.014, 2.834], [-10.018, 8.014, 2.834], [0.0, 4.007, 4.25], [-8.014, 8.014, 4.25], [0.0, 0.0, 4.25], [-4.007, 4.007, 4.25], [-4.007, 8.014, 4.25], [-0.004, 6.004, 5.657], [-8.025, 10.01, 5.686], [-0.014, 1.983, 5.69], [-3.981, 6.04, 5.68], [-8.042, 6.013, 5.695], [-6.012, 6.115, 7.031], [-1.968, 6.008, 7.085], [-2.037, 1.958, 7.079], [-10.024, 9.863, 7.1], [-6.052, 10.124, 7.121], [-5.794, 4.116, 8.412], [1.892, 3.905, 8.472], [-2.049, 3.984, 8.491], [-6.103, 8.071, 8.588], [-9.846, 7.969, 8.656], [-3.898, 7.895, 9.372], [0.006, 0.203, 9.494], [-0.094, 3.912, 9.937], [-3.922, 4.125, 10.094], [-6.901, 7.797, 11.041], [-3.745, 6.448, 11.217], [-0.231, 1.802, 11.238], [-0.177, 5.91, 11.283], [-8.374, 10.449, 12.575], [-4.938, 9.655, 12.513], [-5.738, 4.746, 12.715], [-2.314, 3.893, 12.853], [-2.014, 6.34, 13.44], [-5.298, 7.2, 13.43], [-8.415, 7.99, 13.552], [0.331, 0.898, 13.591], [1.169, 5.5, 13.578], [-6.548, 10.09, 14.65], [2.257, 2.87, 14.833], [-7.358, 5.16, 14.723], [-4.066, 4.387, 14.796], [-0.739, 3.513, 14.91], [-6.805, 7.616, 16.23], [-0.456, 5.966, 16.31], [-10.077, 8.432, 16.366], [-3.6, 6.768, 16.43], [-1.182, 1.185, 16.495], [-8.053, 10.396, 17.406], [-4.849, 9.62, 17.324], [0.798, 3.277, 17.614], [-2.478, 3.934, 17.477], [-5.68, 4.822, 17.404], [-8.447, 7.927, 19.18], [-5.344, 7.205, 19.152], [0.404, 0.774, 19.279], [1.295, 5.624, 19.544], [-1.775, 6.398, 19.142], [2.427, 2.774, 20.306], [-6.467, 9.928, 20.094], [-0.79, 3.68, 20.258], [-3.98, 4.678, 20.207], [-7.201, 4.926, 20.198], [-9.996, 8.195, 21.973], [-6.87, 7.467, 21.801], [-0.821, 1.264, 22.228], [-0.56, 6.314, 21.912], [-3.539, 6.71, 22.755]]}, "structure_relaxed_in_r2scan": {"lattice_angstrom": [[4.007, 4.007, 0.0], [-12.022, 8.015, 0.0], [-5.521, 1.572, 38.774]], "species": ["Hf", "Hf", "Hf", "Hf", "Hf", "Zn", "Zn", "Hf", "Hf", "Hf", "Hf", "Hf", "Hf", "Hf", "Se", "Se", "Se", "Hf", "Se", "Se", "Se", "Se", "Zn", "Zn", "Zn", "Se", "Se", "Se", "Se", "Se", "Zn", "Zn", "Zn", "Zn", "Zn", "Se", "Se", "Se", "Se", "Se", "Zn", "Zn", "Zn", "Zn", "Zn", "Se", "Se", "Se", "Se", "Se", "Zn", "Zn", "Zn", "Zn", "Zn", "Se", "Se", "Se", "Se", "Se", "Zn", "Zn", "Zn", "Zn", "Zn", "Se", "Se", "Se", "Se", "Se", "Zn", "Zn", "Zn", "Zn", "Zn", "Se", "Se", "Se", "Se", "Se", "Zn", "Zn", "Zn", "Zn", "Zn", "Se", "Se", "Se", "Se", "Se", "Zn", "Zn", "Zn", "Zn", "Zn", "Se", "Se", "Se", "Se", "Se", "Se", "Se", "Hf", "Hf", "Hf", "Hf", "Hf", "Hf", "Hf", "Hf", "Hf", "Hf", "Hf", "Hf", "Hf", "Hf", "Hf", "Hf", "Hf", "Hf", "Hf", "Hf", "Hf", "Hf", "Hf", "Hf", "Hf", "Hf", "Hf", "Hf", "Hf", "Hf", "Hf", "Hf", "Hf", "Hf", "Hf"], "cartesian_positions_angstrom": [[-5.74, 10.276, -15.888], [-3.332, 3.87, -15.942], [-0.261, 3.436, -15.753], [-8.741, 10.509, -15.892], [-2.439, 8.549, -15.752], [-9.193, 8.462, -14.114], [-5.127, 8.099, -14.586], [0.191, 0.629, -13.883], [-0.793, 5.994, -13.933], [-4.066, 5.742, -13.787], [-7.551, 6.46, -13.541], [-6.772, 9.723, -13.056], [1.496, 3.514, -13.252], [-1.851, 2.907, -13.282], [-2.175, 8.174, -13.068], [-5.523, 7.406, -12.202], [-2.58, 5.031, -11.83], [-9.762, 8.693, -11.364], [-4.742, 10.324, -11.208], [-8.394, 10.985, -11.437], [0.082, 2.122, -11.451], [0.609, 5.535, -11.638], [-2.001, 5.951, -9.646], [-1.895, 1.94, -9.692], [-5.853, 9.999, -9.005], [-6.018, 4.08, -8.687], [-10.014, 8.278, -8.536], [2.012, 3.889, -8.506], [-6.04, 7.774, -8.515], [-1.973, 3.935, -8.355], [-3.965, 7.946, -7.168], [-4.157, 3.983, -7.116], [-0.076, 0.074, -7.092], [-7.931, 8.038, -7.034], [0.121, 4.038, -7.023], [0.01, 2.022, -5.627], [-8.024, 5.973, -5.688], [-8.002, 10.062, -5.665], [-0.008, 6.034, -5.639], [-4.008, 5.986, -5.674], [-6.011, 10.018, -4.25], [-2.004, 6.011, -4.25], [-6.011, 6.011, -4.25], [2.004, 2.004, -4.25], [-2.004, 2.004, -4.25], [-10.018, 8.014, -2.834], [-2.004, 8.014, -2.834], [-6.011, 8.014, -2.834], [2.004, 4.007, -2.834], [-2.004, 4.007, -2.834], [-4.007, 8.014, -1.417], [0.0, 4.007, -1.417], [-4.007, 4.007, -1.417], [-8.014, 8.014, -1.417], [0.0, 0.0, -1.417], [-8.014, 6.011, 0.0], [0.0, 6.011, 0.0], [-4.007, 6.011, 0.0], [-8.014, 10.018, 0.0], [0.0, 2.004, 0.0], [-2.004, 6.011, 1.417], [2.004, 2.004, 1.417], [-2.004, 2.004, 1.417], [-6.011, 6.011, 1.417], [-6.011, 10.018, 1.417], [-2.004, 8.014, 2.834], [2.004, 4.007, 2.834], [-2.004, 4.007, 2.834], [-6.011, 8.014, 2.834], [-10.018, 8.014, 2.834], [0.0, 4.007, 4.25], [-8.014, 8.014, 4.25], [0.0, 0.0, 4.25], [-4.007, 4.007, 4.25], [-4.007, 8.014, 4.25], [0.002, 6.004, 5.652], [-8.023, 10.012, 5.673], [-0.02, 1.983, 5.683], [-3.973, 6.039, 5.674], [-8.036, 6.015, 5.682], [-6.009, 6.116, 7.026], [-1.959, 5.994, 7.092], [-2.037, 1.96, 7.091], [-10.024, 9.863, 7.09], [-6.048, 10.133, 7.111], [-5.78, 4.107, 8.403], [1.887, 3.899, 8.458], [-2.029, 3.982, 8.508], [-6.091, 8.081, 8.565], [-9.851, 7.976, 8.635], [-3.883, 7.862, 9.364], [0.001, 0.226, 9.482], [-0.073, 3.888, 9.986], [-3.918, 4.106, 10.107], [-6.9, 7.821, 10.971], [-3.758, 6.416, 11.211], [-0.216, 1.782, 11.25], [-0.149, 5.907, 11.304], [-8.341, 10.434, 12.582], [-4.942, 9.644, 12.513], [-5.731, 4.719, 12.752], [-2.308, 3.876, 12.885], [-1.967, 6.309, 13.47], [-5.357, 7.191, 13.397], [-8.337, 7.953, 13.49], [0.255, 0.96, 13.661], [1.204, 5.469, 13.629], [-6.541, 10.086, 14.663], [2.289, 2.815, 14.814], [-7.368, 5.097, 14.738], [-4.057, 4.425, 14.823], [-0.756, 3.553, 14.939], [-6.81, 7.586, 16.206], [-0.416, 5.994, 16.412], [-10.09, 8.419, 16.416], [-3.582, 6.755, 16.57], [-1.201, 1.179, 16.521], [-8.073, 10.401, 17.424], [-4.882, 9.636, 17.322], [0.809, 3.261, 17.59], [-2.404, 3.933, 17.516], [-5.673, 4.827, 17.433], [-8.48, 7.94, 19.157], [-5.42, 7.242, 19.15], [0.379, 0.776, 19.248], [1.24, 5.642, 19.492], [-1.851, 6.399, 19.199], [2.42, 2.769, 20.297], [-6.513, 9.976, 20.112], [-0.777, 3.656, 20.265], [-4.04, 4.707, 20.226], [-7.287, 4.972, 20.216], [-10.005, 8.187, 21.984], [-6.883, 7.516, 21.778], [-0.878, 1.252, 22.199], [-0.531, 6.353, 21.903], [-3.558, 6.76, 22.919]]}}], "notes_on_the_results": {"notes": ["in cells 1, 2, 3 and 4 the two interfaces together are rich in the semiconductor's anions, as the search could choose among a face's endings and add atoms; a real contact with fewer to draw on could have another barrier", "in 2 of its 4 cells the two crystals have mixed, so the interface isn't abrupt: the barrier there is that of the mixed layer found, and not of the contact's own crystal and face, and the interface energy includes the heat of that reaction, as far as this thin cell and short search let it go", "the search could add or remove atoms at the chemical potentials given, as if from a reservoir, and the interface energy includes what that gained; had the two crystals been their only source, with pure elements left over, the same cells would give 0.30 J/m², or less if those elements reacted in turn", "the calculated gap is 0.2 to 0.4 eV narrower than the measured one"]}, "run_times": ["structure search with the learned potential PET-MAD, 6 runs (87 to 172 atoms): 328 to 942 s each on 16 vCPUs (AMD EPYC, Intel Xeon).", "r²SCAN relaxation in our DFT code, 4 runs (87 to 142 atoms): 213 to 715 s each on 16 vCPUs (AMD EPYC, Intel Xeon).", "r²SCAN single point in our DFT code (87 atoms): 947 s on 16 vCPUs (AMD EPYC).", "r²SCAN single point in our DFT code (142 atoms): 219 s on 60 vCPUs (Intel Xeon).", "r²SCAN single point in our DFT code, 2 runs (102 to 137 atoms): 206 to 516 s each on 16 vCPUs (AMD EPYC)."]}